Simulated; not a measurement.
{"formula": "Mg5FeO6", "space_group": "C2/m", "property": "lattice thermal conductivity", "of": {"temperature_K": 300}, "method": {"name": "harmonic phonons by finite displacements in r²SCAN+U", "program": "Our DFT code for the forces and phonopy 4.13 for the interpolation, with our own scripts for the force constants and sums", "known_error": "In our tests of r²SCAN, 11 of 136 crystals with a measured structure had an imaginary mode, and in 7 crystals whose lowest mode was at 20i to 73i cm⁻¹, VASP's lay within 9 cm⁻¹ of it."}, "notes": ["Wavevectors q are in the reciprocal axes of the conventional cell. After ≡ comes the shortest equivalent one.", "The remaining notes are on the crystal's structure and ground state.", "In our tests on oxides, the gap in r²SCAN with a U missed measured ones by 0.5 eV on average, and was about as often too wide as too narrow.", "r²SCAN+U can choose the wrong magnetic order, or give one to a crystal that really has none."], "caution": "Some of these results are doubtful; see the notes after them.", "structure": {"cell": {"a": 5.19, "b": 8.976, "c": 5.189, "beta": 110.05}, "sites": [["Mg", "2a", 0, 0, 0], ["Mg", "4g", 0, 0.3347, 0], ["Mg", "4h", 0, 0.1653, 0.5], ["Fe", "2d", 0, 0.5, 0.5], ["O", "4i", 0.2426, 0, 0.7577], ["O", "8j", 0.2484, 0.1701, 0.2491]], "relaxed_in": "r²SCAN+U (U = 2.5 eV on Fe)", "starting_structure": "a calculated one from the Alexandria database"}, "values": {"conductivity_W_per_m_K": null}, "ground_state": {"method": "r²SCAN+U", "program": "our DFT code", "energy_above_hull_meV_per_atom": 10, "magnetic_order": "antiferromagnetic"}, "notes_on_the_results": {"notes": ["No conductivity was calculated, since the Boltzmann equation needs every phonon to be real.", "There are imaginary modes at 6 of the 6 wavevectors that were calculated. The lowest calculated mode is 401i cm⁻¹ at the zone-boundary point q = (1, 0, 0) ≡ (0, 1, 0). It has 82% of its kinetic energy on O and 18% on Mg. O moves furthest. So the crystal, as calculated, would distort at 0 K.", "In a magnet with a gap, an imaginary mode of over half the spectrum's highest frequency may mean that the electrons' calculated state is itself unstable, or nearly so, to another order of charges or orbitals. Its size may then be far off, and it needn't show that the real crystal distorts.", "The remaining notes are on the crystal's structure and ground state.", "The lowest calculated mixture of competing phases rests on the fitted energy of Fe, with which that metal's compounds are usually off by 0.1 eV for each of its atoms, and seldom by over 0.3. Alloys and other metal-rich compounds of Fe are left out in r²SCAN+U, and one of them might lower the mixture."]}, "run_times": {"this_property": ["Our DFT code, r²SCAN+U single point, 99 runs (spin-polarised): from 15 s (24 atoms, 96 k-points) to 6.4 min (48 atoms, 48 k-points) on 16 vCPUs, summing to 3.0 h.", "Our DFT code, PBEsol+U single point, 4 runs (24 atoms, spin-polarised): from 5 s (32 k-points, light settings) to 25 s (45 k-points) on 4 vCPUs, summing to 50 s.", "Our DFT code, PBEsol+U single point (24 atoms, 180 k-points, spin-polarised): 22 s on 16 vCPUs (Intel Xeon).", "Our DFT code, PBEsol+U search for the lowest filling of the orbitals, 2 runs (24 atoms, 12 k-points, spin-polarised, light settings): 5 to 24 s each on 4 vCPUs (AMD EPYC).", "Our DFT code, PBEsol+U relaxation (24 atoms, 45 k-points, spin-polarised, 5 steps): 8 s on 16 vCPUs (AMD EPYC).", "Our DFT code, PBEsol+U single point with band energies, 2 runs (24 atoms, 180 k-points, spin-polarised): 10 s (bands at 15 k-points) and 28 s (bands at 79 k-points) on 16 vCPUs.", "Our DFT code, PBEsol+U DFPT permittivity and Born charges with their ground state (24 atoms, 75 k-points, further k-points of its own for the field's response, spin-polarised): 1.9 min on 16 vCPUs (Intel Xeon).", "phonopy, phonon spectrum and thermal properties from given force constants (12 atoms): 5 s on 4 vCPUs (AMD EPYC).", "phonopy, phonon density of states from given force constants (12 atoms): 3 s on 4 vCPUs (AMD EPYC).", "Together these used 49 vCPU-hours."]}}